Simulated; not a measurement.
{"material": "amorphous Co₅₈B₂₄Si₁₈", "nominal_atomic_percent": {"B": 24.0, "Co": 58.0, "Si": 18.0}, "how_its_cells_were_made": "The learned potential PET-OMat-S 1.0 cooled 4 melts of about 100 atoms (starting temperature 2400 to 2700 K) at 66 to 76 K/ps, with its pressure corrected to DFT's, to 45% of their starting temperature, and then to 300 K in a few ps. VASP, in r²SCAN at one k-point, with collinear spin from a ferromagnetic start, then relaxed each glass's atoms and volume at 0 K. So fast a quench leaves more disorder than a real glass has, and the composition may really crystallise or unmix.", "cell": "Number 3 of 4. One cell's values scatter about the glass's.", "atoms_in_the_cell": {"B": 24, "Co": 58, "Si": 18}, "structure": {"method": "A learned potential's quench, relaxed in r²SCAN by VASP.", "cubic_cell_side_angstrom": 9.842, "positions_angstrom": {"B": [[9.45, 2.82, 5.2], [1.77, 4.19, 7.63], [5.88, 8.2, 4.34], [4.26, 0.07, 2.47], [6.48, 3.79, 9.36], [2.03, 8.45, 5.09], [6.5, 0.34, 7.58], [5.05, 5.81, 6.09], [1.38, 0.18, 4.17], [6.01, 7.32, 5.77], [7.33, 6.73, 1.19], [8.82, 8.5, 6.03], [3.36, 4.36, 8.55], [8.83, 5.36, 8.33], [2.65, 2.9, 2.63], [2.89, 2.35, 0.94], [4.2, 5.43, 1.02], [4.44, 8.42, 3.35], [2.91, 5.78, 2.12], [9.44, 6.91, 5.78], [3.86, 1.0, 6.07], [6.86, 3.52, 6.37], [6.27, 2.83, 1.0], [5.62, 2.35, 3.99]], "Co": [[9.06, 6.31, 0.22], [6.73, 3.45, 2.86], [1.78, 4.63, 3.3], [3.64, 8.37, 1.4], [3.61, 0.69, 0.21], [1.24, 6.38, 8.17], [8.78, 7.13, 7.64], [8.22, 5.44, 2.47], [7.22, 1.2, 2.03], [7.92, 3.67, 7.99], [5.45, 4.03, 5.11], [4.29, 4.15, 2.75], [5.73, 1.76, 6.04], [0.88, 2.75, 1.51], [6.31, 8.35, 2.29], [9.52, 0.68, 5.53], [5.38, 4.31, 7.63], [4.76, 1.93, 2.1], [2.31, 7.3, 3.26], [1.59, 6.45, 5.4], [2.21, 2.53, 8.86], [8.42, 9.55, 7.81], [4.98, 9.21, 6.44], [3.34, 9.71, 4.45], [8.19, 3.68, 0.74], [3.56, 2.89, 6.88], [4.07, 7.38, 5.1], [3.55, 6.39, 9.14], [4.64, 6.56, 2.69], [7.72, 7.23, 4.45], [4.6, 3.06, 9.7], [7.3, 8.36, 9.78], [5.65, 0.36, 3.92], [0.34, 2.73, 7.11], [0.09, 8.36, 9.39], [0.89, 8.48, 6.8], [6.08, 5.0, 1.19], [3.63, 2.28, 4.39], [2.44, 0.87, 2.39], [1.93, 1.29, 5.91], [9.72, 0.6, 2.72], [1.61, 6.77, 0.8], [0.43, 4.29, 9.11], [7.65, 1.8, 4.45], [2.59, 4.39, 0.68], [6.96, 5.86, 8.94], [9.59, 5.02, 6.49], [8.88, 7.88, 2.08], [8.08, 4.33, 4.79], [4.76, 8.67, 8.85], [7.17, 9.49, 5.69], [2.94, 0.15, 7.77], [1.12, 2.28, 3.97], [0.19, 8.34, 4.33], [3.22, 5.41, 6.83], [7.12, 1.58, 9.3], [7.0, 5.73, 6.5], [1.1, 0.71, 0.29]], "Si": [[4.81, 1.35, 8.19], [9.42, 2.24, 9.29], [1.65, 3.91, 5.52], [6.62, 7.93, 7.65], [0.74, 0.62, 7.85], [9.82, 6.09, 3.83], [7.97, 1.74, 6.84], [3.17, 7.72, 7.15], [0.37, 4.93, 1.5], [8.74, 0.17, 0.61], [1.18, 8.78, 1.82], [5.72, 0.1, 0.72], [2.36, 8.55, 9.36], [3.59, 5.34, 4.49], [7.93, 9.41, 3.59], [5.4, 7.1, 0.48], [6.31, 5.55, 3.69], [8.98, 2.98, 2.97]]}}, "density": {"method": "The volume that VASP's r²SCAN gave after the learned potential's quench.", "known_error": "Against 31 measured amorphous metals it was 3% high on average, and its root-mean-square error in a change was 9%.", "g_per_cm3": 7.29}}